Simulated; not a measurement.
{"formula": "Cs2MoO2S2", "space_group": "P2_1/c", "property": "band gap under pressure", "method": {"name": "r²SCAN+rVV10, from cells of slightly less and more volume with the shape and atoms relaxed, at 0 K", "program": "dft", "known_error": "In our tests of r²SCAN on nine mostly stiff crystals without moments, the gap's dE/d ln V was on average 1.0 eV from the measured one and its dE/dP 7 meV per GPa, though a soft crystal's error per GPa can be many times that."}, "notes": ["The remaining notes are on the crystal's structure and ground state.", "The gap in r²SCAN+rVV10 is typically 20 to 30% too narrow, by our tests."], "caution": "Some of these results are doubtful; see the notes after them.", "structure": {"cell": {"a": 7.014, "b": 8.845, "c": 14.189, "beta": 116.24}, "sites": [["Cs", "4e", 0.1563, 0.1953, 0.4495], ["Cs", "4e", 0.3418, 0.52, 0.6968], ["Mo", "4e", 0.2222, 0.7189, 0.4131], ["O", "4e", 0.151, 0.5411, 0.4396], ["O", "4e", 0.408, 0.7088, 0.3626], ["S", "4e", 0.0667, 0.1578, 0.6972], ["S", "4e", 0.366, 0.6544, 0.0638]], "relaxed_in": "r²SCAN+rVV10", "starting_structure": "a calculated one from the Materials Cloud three-dimensional crystals database, as copied in the data set Massive Atomic Diversity"}, "values": {"gap_slope_with_pressure_meV_per_GPa": -37.5, "gap_slope_with_log_volume_eV": 0.66, "least_direct_gap_slope_with_log_volume_eV": 1.08, "hydrostatic_bulk_modulus_GPa": 17.6}, "ground_state": {"method": "r²SCAN+rVV10", "program": "dft", "energy_above_hull_meV_per_atom": 7, "band_gap_eV": 2.69, "magnetic_order": "none"}, "notes_on_the_results": {"notes": ["With 2% less and more volume (steps of 0.02 in ln V), and the shape and atoms relaxed, the pressure changes by +0.37 and −0.33 GPa, which is a bulk modulus of 17.6 GPa. Each 1% of volume changes a by 0.29%, b by 0.28% and c by 0.28%, and the angles too.", "The r²SCAN+rVV10 gap changes by −15 meV when squeezed and by +12 meV when stretched, so dE/d ln V is 0.66 eV and dE/dP is −37.5 meV per GPa.", "The least direct gap changes by −22 meV when squeezed and by +21 meV when stretched, so its dE/d ln V is 1.08 eV and its dE/dP is −61.1 meV per GPa.", "A slope of under 1 eV in the volume is within the method's error, so even its sign is unsure.", "The remaining notes are on the crystal's structure and ground state.", "The crystal lies 7 meV per atom above another structure of this formula, one from the Materials Project in space group C2/c."]}, "run_times": {"this_property": ["r²SCAN+rVV10 relaxation in a fixed cell, 7 runs (28 atoms, 48 k-points): from 29 s (3 steps) to 60 s (6 steps) on 16 vCPUs (AMD EPYC), summing to 5.1 min.", "r²SCAN+rVV10 single point with band energies, 3 runs (28 atoms, 18 k-points): from 15 s (bands at 25 k-points) to 17 s (bands at 37 k-points) on 16 vCPUs (AMD EPYC), summing to 48 s.", "Together these used 94 vCPU-minutes."]}}